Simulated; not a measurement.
{"formula": "TeSe5", "space_group": "C2", "property": "phonon spectrum", "method": {"name": "harmonic phonons by finite displacements in r²SCAN+rVV10", "program": "The DFT code for the forces and phonopy 4.13 for the dynamical matrices, with our own scripts for the force constants, their interpolation and the sums", "known_error": "In our tests of r²SCAN on insulators without moments, the highest optical frequency at Γ, without any longitudinal shift, was typically 1.3% from the measured one (91 crystals) and the entropy at 298 K 1.2% (62), with nine in ten within about 6 and 4%, but one soft polar mode was 30% too low. Those tests had phonopy's usual interpolation, and not this one, which hasn't been tested against measurement. It's least sure for the softest sound waves, which it can make too stiff or too soft, and so for the displacements, above all in layers, chains or molecules."}, "notes": ["The force constants are from frozen waves at 6 distinct wavevectors, on a superlattice that is at least 8 Å across.", "The LO–TO splitting is from Born charges and ε∞ found by perturbation theory with r²SCAN.", "The sums over the modes are given whether or not the crystal survives to each temperature, and leave out anharmonicity and thermal expansion.", "An instability between the calculated wavevectors could be missed, as could a weak one to a uniform strain.", "The Debye temperature is that of a Debye spectrum with the same mean frequency, and can lie far from the usual one, which rests on the sound waves.", "Wavevectors q are in the reciprocal axes of the conventional cell.", "The values leave out spin–orbit coupling.", "The remaining notes are on the crystal's structure and ground state.", "Without spin–orbit coupling, a narrow gap in r²SCAN+rVV10 of a compound of Sb, Te, Hg or Tl can be too wide as well as too narrow."], "caution": "Some of these results are doubtful; see the notes after them.", "structure": {"cell": {"a": 7.542, "b": 4.278, "c": 10.382, "beta": 90.66}, "sites": [["Te", "2a", 0, 0, 0], ["Se", "2b", 0, 0.9516, 0.5], ["Se", "4c", 0.1146, 0.6126, 0.3391], ["Se", "4c", 0.1149, 0.6164, 0.824]], "relaxed_in": "r²SCAN+rVV10", "starting_structure": "a calculated one, made by putting other elements into a structure from the Materials Project or the Crystallography Open Database and relaxing it with the learned potential PET-OMat"}, "values": {"has_imaginary_modes": false, "highest_frequency_cm-1": 243, "optical_frequencies_at_gamma_cm-1": [54, 64, 64, 90, 108, 117, 123, 131, 138, 183, 185, 207, 210, 226, 230], "frequencies_at_zone_boundary_cm-1": {"q = (0, 0, 1/2)": [30, 32, 36, 39, 58, 59, 102, 103, 107, 119, 140, 141, 184, 185, 201, 214, 226, 231], "q = (1/2, 1/2, 1/2)": [41, 44, 51, 53, 63, 66, 90, 93, 101, 109, 128, 138, 171, 190, 203, 209, 222, 242], "q = (1, 0, 1/2)": [43, 45, 50, 51, 58, 63, 88, 91, 104, 113, 133, 133, 181, 185, 200, 210, 230, 237], "q = (1, 0, 0)": [44, 45, 49, 53, 58, 65, 77, 94, 109, 120, 129, 132, 179, 185, 204, 208, 229, 238], "q = (1/2, 1/2, 0)": [45, 46, 51, 53, 63, 71, 76, 88, 111, 119, 124, 133, 169, 192, 199, 214, 220, 243]}, "dispersion_cm-1": {"(ζ, 0, 0)": {"ζ = 0": [0, 0, 0, 54, 64, 64, 90, 108, 118, 123, 131, 144, 183, 185, 207, 210, 226, 230], "ζ = 1/4*": [21, 22, 24, 56, 62, 64, 89, 104, 116, 123, 131, 141, 183, 185, 206, 210, 226, 231], "ζ = 1/2*": [35, 39, 42, 53, 61, 63, 87, 95, 113, 122, 131, 135, 181, 185, 204, 210, 227, 234], "ζ = 3/4*": [42, 46, 49, 53, 57, 65, 81, 93, 110, 120, 130, 132, 180, 185, 204, 209, 228, 237], "ζ = 1": [44, 45, 49, 53, 58, 65, 77, 94, 109, 120, 129, 132, 179, 185, 204, 208, 229, 238]}, "(0, ζ, 0)": {"ζ = 0": [0, 0, 0, 56, 64, 64, 90, 108, 117, 124, 138, 144, 183, 185, 207, 210, 226, 230], "ζ = 1/4*": [33, 39, 41, 57, 63, 67, 85, 95, 116, 121, 135, 136, 177, 190, 203, 211, 223, 236], "ζ = 1/2*": [46, 51, 55, 56, 64, 72, 78, 83, 111, 118, 126, 131, 170, 193, 199, 213, 220, 242], "ζ = 3/4*": [50, 51, 54, 56, 60, 68, 78, 85, 109, 118, 129, 129, 175, 189, 200, 210, 225, 240], "ζ = 1": [44, 45, 49, 53, 58, 65, 77, 94, 109, 120, 129, 132, 179, 185, 204, 208, 229, 238]}, "(0, 0, ζ)": {"ζ = 0": [0, 0, 0, 54, 64, 64, 90, 115, 117, 123, 131, 138, 183, 185, 207, 210, 226, 230], "ζ = 1/8*": [9, 9, 16, 53, 57, 69, 92, 113, 114, 124, 132, 139, 184, 185, 206, 211, 226, 231], "ζ = 1/4*": [17, 18, 32, 48, 50, 71, 95, 107, 112, 123, 135, 141, 184, 185, 204, 213, 226, 231], "ζ = 3/8*": [25, 26, 42, 43, 46, 67, 99, 104, 109, 120, 138, 141, 184, 185, 202, 214, 226, 231], "ζ = 1/2": [30, 32, 36, 39, 58, 59, 102, 103, 107, 119, 140, 141, 184, 185, 201, 214, 226, 231]}}, "density_of_states": {"bin_width_cm-1": 20, "percent_of_modes": [0, 3, 21, 10, 10, 10, 12, 1, 4, 8, 11, 9, 2]}, "mean_frequency_cm-1": 123, "mean_frequency_by_element_cm-1": {"Te": 97, "Se": 129}, "debye_temperature_of_the_mean_frequency_K": 237, "widest_gap_cm-1": 25, "branch_groups": [{"branches": 12, "range_cm-1": [0, 144], "kinetic_energy_percent": {"Se": 80, "Te": 20}}, {"branches": 4, "range_cm-1": [169, 214], "kinetic_energy_percent": {"Se": 85, "Te": 15}}, {"branches": 2, "range_cm-1": [220, 243], "kinetic_energy_percent": {"Se": 100}}], "zero_point_energy_meV_per_atom": 23.0, "vibrational_free_energy_meV_per_atom": {"50 K": 22, "100 K": 15, "200 K": -12, "298 K": -51, "600 K": -213, "1000 K": -488}, "vibrational_entropy_J_per_K_mol_atoms": {"50 K": 7.6, "100 K": 18.3, "200 K": 33.0, "298 K": 42.4, "600 K": 59.5, "1000 K": 72.2}, "isochoric_heat_capacity_J_per_K_mol_atoms": {"50 K": 11.5, "100 K": 18.8, "200 K": 23.0, "298 K": 24.0, "600 K": 24.7, "1000 K": 24.9}, "isochoric_specific_heat_at_298_K_J_per_g_K": 0.276, "mean_on_site_force_constant_N_per_m": {"Te": 91, "Se": 98}, "rms_displacement_along_one_axis_at_298_K_Å": {"Te": 0.117, "Se": 0.126}, "rms_displacement_along_one_axis_at_0_K_Å": {"Te": 0.042, "Se": 0.048}, "rms_displacement_by_axis_at_298_K_Å": {"Te": {"a": 0.125, "b": 0.123, "c": 0.101}, "Se": {"a": 0.139, "b": 0.133, "c": 0.102}}}, "ground_state": {"method": "r²SCAN+rVV10", "program": "dft", "energy_above_hull_meV_per_atom": 1, "magnetic_order": "none"}, "notes_on_the_results": {"notes": ["For the interpolation, each force constant, apart from the dipoles' part, which is summed by Ewald's method, is shared among its pair's periodic images, with weights that fall as the seventh power of their distance, and the shares are then adjusted to meet Born and Huang's conditions of rotational invariance and zero stress. That leaves the modes at the superlattice's own wavevectors as they were calculated.", "The optical frequencies at Γ are without the shift of the longitudinal modes, which takes none above the highest.", "The zone's boundary is listed only where a wave doubles the cell. The softest mode there has 51% of its kinetic energy on Te and 49% on Se, and moves the atoms mostly along b. Te moves furthest.", "The displacements are rough, since they rest on long waves that slide layers, chains or molecules past one another.", "The dispersion's lines are in the reciprocal axes of the conventional cell, and run from Γ up to the wave that doubles the primitive cell. A point with * is interpolated, which is least sure for the lowest branches, and can make a real mode imaginary, or an imaginary one real. At ζ = 0 the longitudinal modes have their shift for that direction. On a superlattice under 10 Å across, a low mode with * can be off by half or more, as one was in our test of HfVGe.", "The remaining notes are on the crystal's structure and ground state.", "The crystal's relaxation began in space group P1 with 6 atoms in the primitive cell, and ended within 0.03 Å of the higher symmetry of space group C2."]}, "run_times": {"this_property": ["r²SCAN+rVV10 single point, 21 runs (6 atoms, 128 k-points): 18 to 38 s each on 4 vCPUs (AMD EPYC), summing to 9.1 min.", "r²SCAN+rVV10 single point, 64 runs (12 atoms, 64 k-points): 10 to 38 s each on 16 vCPUs (AMD EPYC), summing to 16 min.", "r²SCAN DFPT permittivity and Born charges with their ground state (6 atoms, 168 k-points, 1,014-point k-mesh for the density and further k-points of its own for the field's response): 3.9 min on 16 vCPUs (AMD EPYC).", "phonopy, phonon spectrum and thermal properties from given force constants (6 atoms): 3 s on 4 vCPUs (AMD EPYC).", "phonopy, phonon spectrum and thermal properties from given force constants (6 atoms): 10 s on 1 vCPU (Intel Xeon).", "phonopy, phonon density of states from given force constants (6 atoms): 4 s on 1 vCPU (Intel Xeon).", "phonopy, phonon dispersion from given force constants (6 atoms): 1 s on 1 vCPU (Intel Xeon).", "Together these used 5.9 vCPU-hours."]}}